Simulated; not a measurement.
{"step": "O2* → 2 O*", "covered_by": "C2H5*, 3 in the cell, or 2.9 a nm²", "face": "Ru(0001)", "about": "Part of a network of reactions for the thermal atomic layer deposition of Ru on itself. The slab was cut from the crystal at rev-vdW-DF2's lattice (a = 2.711, c = 4.276 Å), and is 6.4 Å thick, with its lowest 50% of atoms held. In rev-vdW-DF2's tests of this slab with Cl, CO and an adatom, a finer k-mesh than the energies' moved an energy of adsorption by up to 0.01 eV (0.5%), a wider cell (where the site was the same) by 0.01 eV (0.6%), and more held layers by 0.07 eV (3.3%), where the percentages are of those energies' mean size.", "method": "Plane-wave PAW DFT in our DFT code. rev-vdW-DF2 made the structures and vibrations, from starts that learned potentials proposed, and r²SCAN+rVV10, optB88-vdW and RPBE are single points on those structures. optB88-vdW is close kin to rev-vdW-DF2, so their agreement shows little. RPBE has no dispersion, so it binds large fragments too weakly, to the slab and to each other. A star marks what is adsorbed. Energies are electronic, with no zero-point energy unless they say so. PET-MAD ran with D3 dispersion. The slab is Ru64, with its lowest 32 atoms held, in a cell of 1.02 nm² by 22.5 Å, with a dipole correction. Its k-mesh is 2×2 shifted for structures and 3×3 shifted for energies, which are extrapolated from a Gaussian smearing of 0.2 eV. Each energy had a search for lower electronic states. rev-vdW-DF2's also tested for a magnet, and the other methods have spin only where it found one. In a bond or a structure the slab's atoms are marked (s) and the layer's (l), and z is from the slab's highest atom under the layer alone. Atoms count as bonded within 1.22 times the sum of their covalent radii plus 0.1 Å, and hollows of different stacking aren't told apart. Wavenumbers are with the slab held still, so by the reduced mass the stretch of a bond to one of its atoms is too low, by up to about half where that atom is much the lighter. The layer is held still too, so the stretch of a heavy atom's bond to one of its light atoms can be several times too low. The layer's copies are spectators, and whatever the equation names is added to them. Every structure has that same count, which stay whole on the slab but are arranged anew, and its energy is taken against the layer alone, as its own search arranged it, which needn't be the lowest way. What is added can squeeze the spectators into the rest of a small cell, which can cost more than on a wide face at this coverage. Only a metal atom that is added, bare or in a complex, may bond to spectators, and not if one of its ligands is their like. Any other bond to one counts as another species, and so as another step. Whether such a layer would form, or last at a process's temperature, isn't tested here. Each reactant and product is at its lowest found, in a cell of its own with the whole layer. But O2* was sought by landing the free molecule, so a lower form may lie behind a barrier. A path may pass through such a form, and the values still count from the given one.", "the_layer_alone_in_rev-vdW-DF2": {"copies_by_their_bonds": {"C to 3 Ru; H to 1 Ru (×2)": 3}}, "search": "The learned potential PET-MAD began 18 scans and 40 guesses with the bonds half made, tried tops in 112 further arrangements of the spectators, and refined the lowest. DFT tried 4 of its lowest paths, and a lower one may exist. Moves between sites, of the spectators too, are taken to be faster than the step.", "known_errors": ["Against 15 barriers of small molecules on Ru, Rh, Ir and NiAl, derived from measurements (three are those of functionals that match molecular beams, one of them RPBE), the mean absolute error was 0.41 eV (46% of the mean size) in rev-vdW-DF2, 0.50 (55%) in r²SCAN+rVV10, 0.35 (39%) in optB88-vdW and 0.16 (18%) in RPBE. On average rev-vdW-DF2 put the 7 from the gas 0.56 eV (77%) too low, the 5 splittings on the surface 0.29 eV (31%) too low and the 3 recombinations 0.28 eV (22%) too high. In rev-vdW-DF2, 29 differences between them of over 0.2 eV (0.87 on average) were 58% off, and 86% had the right sign. So rev-vdW-DF2 missed our pass mark (0.2 eV and 25%, with differences under 50% off and 85% right in sign). RPBE met it. Trends between faces are barely tested. No measured case had a halogen, a precursor or a large ligand, or was on Mo or a silicide.", "That check is of clean faces. Among spectators only two values were checked, water's binding among O on Ru and CO's barrier to burning among O on Rh (with 0.44 of a layer, against the measured 0.5), and the mean absolute error was 0.18 eV (20% of the mean size) in rev-vdW-DF2, 0.33 (37%) in r²SCAN+rVV10, 0.18 (21%) in optB88-vdW and 0.27 (30%) in RPBE. These are too few for a pass.", "A lower arrangement may exist. A fragment that is no step's reactant has seldom had such a start.", "Of 161 random states and tops on covered faces, a search twice as long from another seed found one lower by over 0.1 eV for 29 (18%), by 1.12 eV at most, and only a higher one for 25. It found one for 1 of the 2 that had none.", "In 14 random cases with no spin in the narrower cells, VASP's r²SCAN+rVV10 gave the saddles' heights over their two ends within 0.008 eV of this program's on average (1.0% of their mean size), and 0.04 eV at worst."], "outcome": "On the lowest proposed path DFT found no saddle, and its start relaxed straight to the products. The top is no stationary point: DFT relaxed it with its reacting coordinates held where PET-MAD's path was highest, and with springs on any other bond within the adsorbate that was about to part.", "top_above_the_reactants_eV": {"covered": {"rev-vdW-DF2": 0.23, "r²SCAN+rVV10": 0.32, "optB88-vdW": 0.05, "RPBE": 0.26, "range": "0.27 eV, 126% of their mean size (0.27 eV without RPBE)"}}, "top_above_the_free_molecule_eV": {"covered": {"rev-vdW-DF2": -2.01, "r²SCAN+rVV10": -1.88, "optB88-vdW": -2.28, "RPBE": -1.09, "range": "1.19 eV, 66% of their mean size (0.40 eV without RPBE)", "signs": "agree"}}, "top_above_the_products_eV": {"covered": {"rev-vdW-DF2": 4.03, "r²SCAN+rVV10": 4.4, "optB88-vdW": 3.83, "RPBE": 3.86, "range": "0.57 eV, 14% of their mean size (0.57 eV without RPBE)"}}, "reaction_energy_eV": {"covered": {"rev-vdW-DF2": -3.8, "r²SCAN+rVV10": -4.08, "optB88-vdW": -3.78, "RPBE": -3.6, "range": "0.48 eV, 13% of their mean size (0.30 eV without RPBE)", "signs": "agree"}}, "rates": {"about": "By transition-state theory, at kT/h over the highest in free energy of the top and the two sides, with no tunnelling, diffusion or count of equivalent paths. Where two fragments meet, a constant is per site, and is to be multiplied by both coverages. The adsorbate's atoms vibrate harmonically on a rigid slab, with imaginary modes and those under 50 cm⁻¹ raised to that, which understates the entropy of what is loosely bound. They leave out the layer's own vibrations and the entropy of its arrangements.", "°C": [200, 300, 400], "forward": {"rev-vdW-DF2_zero_point_change_to_the_top_eV": -0.04, "rev-vdW-DF2_prefactor_over_the_top_at_300_°C_per_s": "1.8e+13", "log10_rate_constant_per_s": {"rev-vdW-DF2": [11.1, 11.6, 11.8], "r²SCAN+rVV10": [10.2, 10.8, 11.2], "optB88-vdW": [13.0, 13.1, 13.1], "RPBE": [10.8, 11.3, 11.6], "range": [2.8, 2.3, 1.9], "range_without_RPBE": [2.8, 2.3, 1.9]}}, "backward": {"rev-vdW-DF2_zero_point_change_to_the_top_eV": -0.06, "rev-vdW-DF2_prefactor_over_the_top_at_300_°C_per_s": "6.7e+13", "log10_rate_constant_per_s": {"rev-vdW-DF2": [-28.6, -21.1, -15.9], "r²SCAN+rVV10": [-32.5, -24.4, -18.6], "optB88-vdW": [-26.6, -19.4, -14.4], "RPBE": [-26.8, -19.6, -14.6], "range": [5.9, 5.0, 4.2], "range_without_RPBE": [5.9, 5.0, 4.2]}}, "from_the_gas": {"about": "Of an ideal gas that is trapped at every collision, and then either leaves or takes this step, on 15 sites a nm². It assumes a free way to where the path begins, which may be a ready hole in the layer, so the real chance may be orders of magnitude lower.", "collisions_per_site_and_s_at_10_Pa": [14000.0, 13000.0, 12000.0], "log10_chance_per_collision_if_the_way_in_is_free": {"rev-vdW-DF2": [0.0, 0.0, 0.0], "r²SCAN+rVV10": [0.0, 0.0, 0.0], "optB88-vdW": [0.0, 0.0, 0.0], "RPBE": [0.0, 0.0, 0.0], "range": [0.0, 0.0, 0.0], "range_without_RPBE": [0.0, 0.0, 0.0]}}}, "in_rev-vdW-DF2": {"apart": {"O2*": "O to 1 Ru (×2)", "O*": "O to 3 Ru"}, "along_the_path": {"top": {"eV_against_the_top_on_the_structures_mesh": 0.0, "parting_O1–O2_Å": 1.67, "bonded": "O to 1 Ru; O to 2 Ru"}, "after": {"eV_against_the_top_on_the_structures_mesh": -2.05, "parting_O1–O2_Å": 3.16, "bonded": "O to 1 Ru; O to 3 Ru"}}, "at_the_top": {"bonds_to_the_slab_Å": {"O1–Ru(s)": [1.85], "O2–Ru(s)": [2.04, 2.08]}, "bader_charge_e": -1.1, "bader_charges_e": {"O1": -0.52, "O2": -0.58}, "work_function_eV": {"the_layer_alone": 4.01, "with_it": 4.42}, "wavenumbers_cm-1": "490i 17 213 238 453 561", "to_the_nearest_spectators_Å": ["O1–H(l) 2.67", "O1–H(l) 2.78", "O1–H(l) 3.20"], "structure_Å": "O1 0.00 0.00 1.78; O2 -0.10 -1.65 1.56; Ru(s) -0.05 0.64 0.04; Ru(s) -1.35 -1.74 -0.05; Ru(s) 1.28 -1.76 -0.01; H(l) -2.65 0.33 1.95; H(l) -1.21 2.39 2.53; H(l) 1.15 2.98 1.94"}}, "notes": ["On the clean face's lowest proposed path DFT found no saddle, as it only falls towards the products, so there is no top to compare."], "doubts": ["The barrier to getting through the layer from the gas has no estimate here, and may be what limits this step.", "Some of these results are doubtful; see the notes after them."], "notes_on_the_results": {"doubts": ["In rev-vdW-DF2 5 of 8 starts of O2* didn't stay as they were. The lowest of those became 2 O*, 3.18 eV below the given state, which may be short-lived.", "On PET-MAD 9 of 56 starts of O2* broke up, so it may split where it reaches the slab, as most of those starts put it in a ready hole in the layer. Its state is only the lowest that stayed whole."]}, "run_times": ["a search for a fragment's layers with the learned potential PET-MAD (141 atoms): 2,943 s on 16 vCPUs (AMD EPYC).", "anneals by molecular dynamics, and relaxations with a learned potential, and not DFT (85 atoms): 95 s on one shared H100.", "relaxations with a learned potential, and not DFT (85 atoms): 4 s on one shared H100.", "rev-vdW-DF2 relaxation of a slab in our DFT code, 5 runs (85 atoms): 74 to 224 s each on 16 vCPUs (AMD EPYC, Intel Xeon).", "rev-vdW-DF2 single point on a slab in our DFT code, with a search for lower electronic states, 4 runs (85 to 87 atoms): 36 to 618 s each on 16 vCPUs (AMD EPYC, Intel Xeon).", "a search for a fragment's poses with the learned potential PET-MAD (66 atoms): 117 s on 16 vCPUs (AMD EPYC).", "a search for a step's saddles with the learned potential PET-MAD, 2 runs (66 to 87 atoms): 475 to 1,637 s each on 16 vCPUs (AMD EPYC).", "a search for a fragment's poses among spectators with the learned potential PET-MAD (87 atoms): 783 s on 16 vCPUs (Intel Xeon).", "rev-vdW-DF2 search for a saddle and its ends in our DFT code, with the learned potential PET-MAD choosing the steps (87 atoms): 2,102 s on 16 vCPUs (Intel Xeon).", "r²SCAN+rVV10 single point on a slab in our DFT code, with a search for lower electronic states, 2 runs (85 to 87 atoms): 162 to 164 s each on 16 vCPUs (AMD EPYC).", "optB88-vdW single point on a slab in our DFT code, with a search for lower electronic states, 2 runs (85 to 87 atoms): 121 to 195 s each on 16 vCPUs (Intel Xeon).", "RPBE single point on a slab in our DFT code, with a search for lower electronic states, 2 runs (85 to 87 atoms): 41 to 62 s each on 16 vCPUs (AMD EPYC).", "rev-vdW-DF2 force constants of an adsorbate by finite differences in our DFT code (87 atoms): 169 s on 16 vCPUs (AMD EPYC)."]}